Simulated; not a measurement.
{"material": "amorphous SiO₂/largely crystalline HfO₂ with an oxide layer of 75% Sr and 25% B", "family": "dipole layers between amorphous silica and largely crystalline hafnia", "design": {"dopant": "B", "codopant": "Sr", "share": 75}, "added_cations_1e14_per_cm2": {"B": 1.81, "Sr": 5.44}, "method": "Learned potentials made this structure. NEP89 quenched the two films, and PET-MAD relaxed them, and then, with every mass set to 25 u, melted the middle of the stack at 5000 K, held it at 3200 K for 4.5 ps, cooled it to 1400 K in 9 ps and then to 100 K, and relaxed it. r²SCAN at 500 eV (PAW, Γ point, dipole correction) then relaxed it for up to 12 steps, towards 0.12 eV/Å. Atoms tagged 0 stayed where the potentials put them, and those tagged 2 moved as one body. The undoped stacks' and crystalline oxides' values were calculated beforehand in the DFT code, with the same PAW files. A threshold shift is the vacuum step of a blank, which is the same stack with a layer of HfO₂, less this stack's.", "check_against_measurements": "This method missed its check: for six elements, differences between mean shifts were 0.32 V off, where 0.25 was allowed and predicting no change gives 0.44. That supports a large change's direction, and not its size. The other quantities are unchecked. No measured shift was compared for B. Measured with Sr alone, in other stacks: the most negative of five caps of unknown dose (Kirsch et al., Applied Physics Letters, 2008), whose shifts were 0.25 to 0.6 V in size (Sivasubramani et al., VLSI Symposium 2007).", "limits": "There is no silicon channel, gate metal or fixed charge, and the layer was put at the interface by hand. The potentials have no explicit long-range electrostatics. PET-MAD's energies favour large dipoles more than r²SCAN's do, so it probably exaggerates differences between layers. The slab's free faces can set its gap. The melt's height is fixed by an assumed volume for each oxide, which the added thickness mostly repeats.", "note": "This is one small glass. Its step scatters from glass to glass by 0.6 to 1.2 V, depending on the layer, so only the mean of many is a prediction. A state's shares are as the DFT code divides it among the atoms, and another division would give other shares.", "zero_of_the_shifts": "The blank only adds HfO₂ to HfO₂, which should shift nothing, yet its vacuum step lies 0.26 ± 0.05 V from that of the stack with no layer, for an unknown cause. So the zero of these shifts is unsure by about that much, and those from the blank were mostly more negative than the measured ones.", "threshold_shift_of_all_cells_V": {"mean": -0.932, "standard_error": 0.089, "cells": 127, "mean_from_the_stack_with_no_layer": -0.661}, "r2SCAN": {"vacuum_step_hafnia_less_silica_eV": -0.27, "slab_gap_eV": 3.907, "highest_filled_state_shares": {"Si": 0.0, "O": 0.95, "Hf": 0.02, "Sr": 0.02, "B": 0.0}, "lowest_empty_state_shares": {"Si": 0.15, "O": 0.66, "Hf": 0.06, "Sr": 0.12, "B": 0.01}, "threshold_shift_V": -1.647, "largest_force_left_eV_per_angstrom": 2.126, "dopants": {"B": {"effective_coordination_number": 2.94, "oxygen_bond_angstrom": 1.378, "share_of_its_oxygens_on_Si": 0.33, "share_of_its_oxygens_on_Hf": 0.67}, "Sr": {"effective_coordination_number": 4.97, "oxygen_bond_angstrom": 2.501, "share_of_its_oxygens_on_Si": 0.56, "share_of_its_oxygens_on_Hf": 0.48}}, "Si_O_Si_bridges": 42, "oxygens_on_one_Si": 12, "O_O_bonds": 0}, "structure_from_the_learned_potentials": {"cell_angstrom": [10.5, 10.5, 29.0], "elements": "Si Si O O Si O Si O O O O O Si O O O Si O O O O Si O O Si O O O O O Si O O O O O O Si O O Si O O O Si O O O O O O Si O Si O O O Si O Si Si O Si Si Si Si Si O Si O Si O O O O Hf O Hf O O Hf O O Hf Hf Hf O Hf Hf O Hf O O O O O O O O Hf Hf O O O Hf Hf O Hf O O O O O Hf O O Hf Hf O O O Hf O O O O O Hf O O O Hf Hf O O O O Hf Hf Hf O O O O Sr Sr O O B O Sr Sr O O O O B Sr Sr O O", "tags": "11101100101010010100111100111001100011101110011100100000011110100000011022212222111112112111122221212221221222112112221111211121112221221121212111111111111111111", "positions_angstrom": [[10.027, 8.08, 11.5], [9.325, 3.276, 11.551], [9.554, 7.299, 10.113], [8.092, 8.083, 7.754], [0.067, 2.309, 8.955], [7.31, 9.795, 11.435], [3.524, 4.917, 7.779], [3.116, 3.634, 6.835], [1.872, 0.265, 10.3], [4.098, 6.416, 5.287], [4.119, 3.19, 11.395], [0.769, 2.7, 5.858], [2.227, 10.389, 15.602], [2.774, 8.664, 6.257], [2.64, 6.227, 7.42], [7.638, 1.357, 9.672], [5.498, 5.743, 5.92], [10.402, 3.142, 10.329], [1.29, 6.825, 5.332], [4.812, 10.078, 5.851], [3.378, 8.499, 10.373], [4.292, 4.707, 10.721], [0.858, 7.42, 12.026], [3.309, 9.742, 16.636], [6.309, 0.128, 6.046], [5.06, 5.32, 7.426], [4.234, 0.384, 10.875], [3.663, 5.743, 11.735], [3.338, 4.72, 9.359], [6.863, 2.955, 7.489], [2.055, 2.389, 6.814], [5.228, 2.15, 9.298], [0.849, 8.867, 8.852], [10.346, 6.828, 7.673], [1.585, 2.335, 8.373], [8.13, 5.674, 8.767], [0.981, 0.551, 16.478], [7.528, 0.922, 11.233], [6.195, 1.663, 11.814], [6.619, 6.899, 5.864], [0.49, 10.085, 9.761], [10.122, 0.777, 9.085], [7.079, 6.994, 10.943], [3.594, 10.123, 8.286], [2.75, 7.057, 6.026], [8.204, 4.403, 11.107], [5.828, 4.892, 10.196], [2.784, 1.322, 15.028], [6.418, 1.572, 5.286], [9.166, 7.465, 5.432], [8.746, 1.764, 11.894], [3.431, 10.082, 6.68], [10.021, 4.987, 5.921], [7.791, 7.989, 6.146], [2.642, 0.963, 6.316], [6.151, 4.342, 5.312], [6.517, 0.387, 7.631], [7.26, 8.238, 11.987], [8.781, 8.04, 12.608], [3.255, 10.0, 9.876], [4.887, 1.846, 10.866], [9.66, 3.036, 7.842], [7.336, 5.492, 10.252], [9.029, 7.041, 8.593], [10.364, 6.546, 6.062], [6.956, 3.012, 5.856], [6.589, 1.735, 8.516], [8.534, 3.008, 5.459], [9.867, 3.431, 6.267], [9.367, 2.501, 14.697], [5.623, 7.291, 14.492], [7.341, 9.453, 5.593], [6.03, 7.417, 23.708], [8.422, 9.166, 21.7], [3.222, 0.416, 23.655], [1.725, 2.56, 16.259], [5.701, 2.167, 21.896], [9.839, 0.413, 22.186], [6.029, 0.417, 23.708], [3.173, 9.168, 21.698], [9.446, 7.724, 18.286], [8.795, 0.078, 16.479], [10.355, 4.068, 20.142], [9.359, 3.881, 18.421], [7.288, 6.102, 16.629], [7.174, 9.166, 23.285], [0.13, 2.585, 17.594], [6.715, 2.329, 19.734], [4.588, 7.417, 22.181], [5.451, 5.502, 17.824], [1.46, 9.301, 19.872], [8.835, 7.338, 16.367], [6.068, 8.187, 15.852], [5.701, 5.666, 21.896], [3.172, 2.168, 21.698], [0.78, 0.413, 23.711], [3.172, 5.67, 21.699], [10.489, 0.272, 20.027], [8.47, 3.918, 23.66], [6.263, 5.635, 19.731], [1.926, 5.664, 23.286], [6.03, 3.918, 23.709], [0.45, 9.165, 21.898], [0.423, 9.088, 18.056], [7.175, 5.666, 23.286], [1.925, 2.164, 23.286], [10.146, 9.653, 11.123], [7.174, 2.166, 23.286], [0.78, 3.915, 23.714], [3.221, 3.916, 23.654], [5.366, 7.439, 20.136], [2.179, 7.454, 19.476], [8.422, 2.168, 21.701], [4.064, 3.829, 18.014], [8.332, 9.368, 18.871], [3.222, 7.417, 23.657], [9.838, 7.414, 22.186], [4.589, 3.918, 22.182], [3.08, 10.218, 19.291], [8.35, 1.912, 18.632], [5.616, 2.302, 18.036], [1.122, 5.736, 19.774], [0.45, 5.664, 21.899], [6.493, 5.967, 14.786], [7.629, 4.151, 19.611], [7.54, 6.848, 18.679], [0.449, 2.165, 21.901], [4.33, 0.498, 17.992], [2.621, 4.862, 18.82], [10.195, 7.414, 20.162], [0.782, 7.414, 23.711], [1.927, 9.163, 23.285], [9.838, 3.914, 22.187], [8.101, 4.377, 16.853], [8.471, 7.417, 23.66], [8.471, 0.415, 23.658], [3.281, 4.024, 16.189], [6.627, 9.051, 19.741], [4.589, 0.418, 22.183], [9.919, 0.544, 17.986], [5.7, 9.167, 21.895], [5.556, 9.028, 17.973], [8.422, 5.668, 21.701], [5.095, 3.902, 20.042], [3.054, 4.69, 13.863], [3.007, 8.353, 12.737], [3.047, 2.051, 17.854], [10.131, 3.817, 12.823], [10.25, 3.29, 14.133], [6.116, 8.125, 13.148], [3.582, 7.397, 17.548], [7.474, 1.976, 16.0], [1.674, 9.333, 14.538], [5.785, 0.396, 19.891], [5.796, 0.118, 16.293], [10.361, 5.753, 18.166], [5.874, 9.338, 16.623], [9.762, 9.177, 14.898], [1.775, 6.86, 9.743], [0.96, 3.688, 14.739], [4.053, 7.026, 14.52]]}, "structure_after_r2SCAN": {"cell_angstrom": [10.5, 10.5, 29.0], "elements": "Si Si O O Si O Si O O O O O Si O O O Si O O O O Si O O Si O O O O O Si O O O O O O Si O O Si O O O Si O O O O O O Si O Si O O O Si O Si Si O Si Si Si Si Si O Si O Si O O O O Hf O Hf O O Hf O O Hf Hf Hf O Hf Hf O Hf O O O O O O O O Hf Hf O O O Hf Hf O Hf O O O O O Hf O O Hf Hf O O O Hf O O O O O Hf O O O Hf Hf O O O O Hf Hf Hf O O O O Sr Sr O O B O Sr Sr O O O O B Sr Sr O O", "tags": "11101100101010010100111100111001100011101110011100100000011110100000011022212222111112112111122221212221221222112112221111211121112221221121212111111111111111111", "positions_angstrom": [[10.053, 8.118, 11.447], [9.338, 3.264, 11.584], [9.593, 7.282, 10.093], [8.092, 8.083, 7.754], [0.059, 2.276, 8.937], [7.309, 9.816, 11.381], [3.524, 4.917, 7.779], [3.116, 3.634, 6.835], [1.836, 0.273, 10.246], [4.098, 6.416, 5.287], [4.159, 3.223, 11.378], [0.769, 2.7, 5.858], [2.602, 10.342, 15.382], [2.774, 8.664, 6.257], [2.64, 6.227, 7.42], [7.656, 1.415, 9.682], [5.498, 5.743, 5.92], [10.378, 3.043, 10.349], [1.29, 6.825, 5.332], [4.812, 10.078, 5.851], [3.369, 8.505, 10.348], [4.342, 4.722, 10.675], [0.895, 7.524, 11.998], [3.792, 9.706, 16.299], [6.309, 0.128, 6.046], [5.06, 5.32, 7.426], [4.188, 0.404, 10.862], [3.796, 5.795, 11.69], [3.346, 4.72, 9.355], [6.863, 2.955, 7.489], [2.055, 2.389, 6.814], [5.221, 2.136, 9.284], [0.876, 8.855, 8.805], [10.346, 6.828, 7.673], [1.585, 2.335, 8.373], [8.13, 5.674, 8.767], [1.429, 0.441, 16.363], [7.514, 0.942, 11.23], [6.169, 1.663, 11.8], [6.619, 6.899, 5.864], [0.477, 10.078, 9.685], [10.11, 0.742, 8.96], [7.111, 7.004, 10.877], [3.594, 10.123, 8.286], [2.75, 7.057, 6.026], [8.252, 4.424, 11.14], [5.881, 4.858, 10.164], [3.024, 1.27, 14.698], [6.418, 1.572, 5.286], [9.166, 7.465, 5.432], [8.689, 1.783, 11.993], [3.431, 10.082, 6.68], [10.021, 4.987, 5.921], [7.791, 7.989, 6.146], [2.642, 0.963, 6.316], [6.151, 4.342, 5.312], [6.517, 0.387, 7.631], [7.305, 8.256, 11.913], [8.81, 8.054, 12.544], [3.225, 10.005, 9.869], [4.865, 1.845, 10.85], [9.66, 3.036, 7.842], [7.375, 5.484, 10.248], [9.029, 7.041, 8.593], [10.364, 6.546, 6.062], [6.956, 3.012, 5.856], [6.589, 1.735, 8.516], [8.534, 3.008, 5.459], [9.867, 3.431, 6.267], [10.628, 2.362, 14.83], [5.926, 7.23, 14.437], [7.341, 9.453, 5.593], [6.56, 7.315, 23.506], [8.953, 9.064, 21.499], [3.753, 0.314, 23.454], [1.892, 2.507, 15.856], [6.232, 2.065, 21.695], [10.37, 0.311, 21.984], [6.56, 0.315, 23.506], [3.703, 9.065, 21.497], [9.871, 7.556, 18.08], [9.278, -0.065, 16.268], [10.807, 3.958, 19.945], [9.784, 3.794, 18.254], [7.723, 5.921, 16.389], [7.704, 9.064, 23.084], [0.548, 2.49, 17.455], [7.115, 2.222, 19.493], [5.118, 7.314, 21.98], [5.838, 5.341, 17.567], [1.898, 9.144, 19.652], [9.273, 7.148, 16.142], [6.558, 8.104, 15.69], [6.232, 5.564, 21.694], [3.702, 2.066, 21.497], [1.311, 0.311, 23.51], [3.702, 5.568, 21.497], [10.946, 0.14, 19.814], [9.001, 3.815, 23.458], [6.656, 5.491, 19.465], [2.456, 5.562, 23.084], [6.56, 3.816, 23.508], [0.981, 9.063, 21.696], [0.84, 8.93, 17.84], [7.705, 5.564, 23.085], [2.456, 2.062, 23.084], [10.092, 9.677, 11.02], [7.705, 2.063, 23.085], [1.31, 3.812, 23.512], [3.751, 3.814, 23.453], [5.878, 7.33, 19.917], [2.65, 7.318, 19.234], [8.952, 2.065, 21.5], [4.394, 3.66, 17.798], [8.73, 9.17, 18.664], [3.752, 7.315, 23.456], [10.368, 7.312, 21.985], [5.119, 3.815, 21.98], [3.482, 10.086, 19.004], [8.748, 1.787, 18.38], [5.998, 2.184, 17.822], [1.582, 5.613, 19.594], [0.98, 5.562, 21.698], [6.776, 5.861, 14.557], [8.056, 4.031, 19.415], [8.021, 6.552, 18.368], [0.98, 2.063, 21.7], [4.707, 0.418, 17.712], [3.074, 4.658, 18.793], [10.675, 7.316, 19.948], [1.312, 7.312, 23.509], [2.457, 9.061, 23.084], [10.368, 3.812, 21.985], [8.575, 4.21, 16.561], [9.002, 7.315, 23.459], [9.002, 0.313, 23.457], [3.483, 4.033, 16.094], [7.027, 8.992, 19.552], [5.12, 0.316, 21.982], [10.379, 0.424, 17.81], [6.231, 9.065, 21.694], [5.979, 8.965, 17.772], [8.952, 5.566, 21.5], [5.542, 3.769, 19.83], [3.968, 4.51, 13.852], [3.235, 8.11, 12.706], [3.418, 1.908, 17.43], [10.137, 3.78, 12.864], [10.961, 3.33, 13.92], [6.168, 8.109, 13.059], [3.978, 7.321, 17.26], [8.115, 1.841, 15.775], [2.015, 9.228, 14.402], [6.192, 0.314, 19.739], [6.328, 0.038, 16.075], [10.832, 5.611, 17.959], [6.367, 9.273, 16.45], [10.182, 8.924, 14.764], [1.784, 6.864, 9.751], [1.674, 3.912, 14.19], [4.366, 6.95, 14.613]]}, "run_times": ["melt and quench of 2 cells with the learned potential PET-MAD, 64 runs (161 atoms): 2,542 to 6,473 s each on 4 vCPUs (AMD EPYC, Intel Xeon).", "r²SCAN relaxation, 127 runs (161 atoms): 115 to 875 s each on 16 vCPUs (AMD EPYC, Intel Xeon).", "HSE06 single point, 4 runs (161 atoms): 391 to 465 s each on 16 vCPUs (AMD EPYC)."]}